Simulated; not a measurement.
{"formula": "PtSbS", "space_group": "P2_13", "property": "shifts of the vibrations at Γ with pressure", "method": {"name": "harmonic modes at Γ, from force constants by perturbation theory in r²SCAN, in cells with 2% less and more volume, with the shape and atoms relaxed", "program": "The DFT code, with our own scripts for the modes and their slopes", "known_error": "In our only test on a metal, Sb, the slope was nearly twice the measured one, while in 14 insulators without moments, half of 62 measured slopes, all under 10 cm⁻¹ per GPa, were met within 0.4."}, "notes": ["A Grüneisen parameter is −d ln ν/d ln V, and a slope is that times the frequency over the bulk modulus, both at zero pressure and 0 K.", "In our tests, two codes' Grüneisen parameters differed by up to 0.15 for lines above 170 cm⁻¹, and mostly by up to 0.4 for those from 90 to 150, and none under 90 was compared. For a line near 90 cm⁻¹ that pressure softens fast, they were −5.9 and −4.4.", "In our tests on 20 non-magnetic metals in r²SCAN, 1.5 times the k-points along each axis changed the highest line's Grüneisen parameter by 3% or less in 18, and by 10 and 14% in the other two.", "The k-points can move a metal's low modes far: in our tests a denser mesh raised one by half in one metal, and made a large imaginary one real in another.", "The values leave out spin–orbit coupling."], "caution": "Some of these results are doubtful; see the notes after them.", "values": {"highest_mode_slope_cm-1_per_GPa": 2.6, "highest_mode_gruneisen_parameter": 1.01, "least_gruneisen_parameter_of_modes_from_50_cm-1": -0.1, "modes": [{"frequency_cm-1": 77, "symmetry": "T", "allowed_in": "Raman and infrared", "gruneisen_parameter": -0.1, "slope_cm-1_per_GPa": -0.1, "kinetic_energy_and_motion": "Pt 64%, Sb 30%"}, {"frequency_cm-1": 77, "symmetry": "A", "allowed_in": "Raman", "gruneisen_parameter": 0.6, "slope_cm-1_per_GPa": 0.4, "kinetic_energy_and_motion": "Sb 48%, Pt 47%"}, {"frequency_cm-1": 80, "symmetry": "E", "allowed_in": "Raman", "gruneisen_parameter": 1.1, "slope_cm-1_per_GPa": 0.8, "kinetic_energy_and_motion": "Pt 76%, Sb 24%"}, {"frequency_cm-1": 97, "symmetry": "T", "allowed_in": "Raman and infrared", "gruneisen_parameter": 0.5, "slope_cm-1_per_GPa": 0.4, "kinetic_energy_and_motion": "Pt 74%, Sb 22%"}, {"frequency_cm-1": 135, "symmetry": "A", "allowed_in": "Raman", "gruneisen_parameter": 1.0, "slope_cm-1_per_GPa": 1.2, "kinetic_energy_and_motion": "Pt 53%, Sb 44%"}, {"frequency_cm-1": 135, "symmetry": "T", "allowed_in": "Raman and infrared", "gruneisen_parameter": 1.4, "slope_cm-1_per_GPa": 1.7, "kinetic_energy_and_motion": "Pt 54%, Sb 39%"}, {"frequency_cm-1": 173, "symmetry": "E", "allowed_in": "Raman", "gruneisen_parameter": 1.39, "slope_cm-1_per_GPa": 2.2, "kinetic_energy_and_motion": "Sb 73%, Pt 21%"}, {"frequency_cm-1": 177, "symmetry": "T", "allowed_in": "Raman and infrared", "gruneisen_parameter": 1.29, "slope_cm-1_per_GPa": 2.1, "kinetic_energy_and_motion": "Sb 73%, Pt 20%"}, {"frequency_cm-1": 182, "symmetry": "T", "allowed_in": "Raman and infrared", "gruneisen_parameter": 2.24, "slope_cm-1_per_GPa": 3.7, "kinetic_energy_and_motion": "Sb 47%, Pt 29%, S 24%; stretches Pt–S"}, {"frequency_cm-1": 208, "symmetry": "E", "allowed_in": "Raman", "gruneisen_parameter": 2.97, "slope_cm-1_per_GPa": 5.6, "kinetic_energy_and_motion": "S 93%; stretches Pt–S"}, {"frequency_cm-1": 209, "symmetry": "T", "allowed_in": "Raman and infrared", "gruneisen_parameter": 2.47, "slope_cm-1_per_GPa": 4.7, "kinetic_energy_and_motion": "S 63%, Sb 34%; stretches Pt–S"}, {"frequency_cm-1": 247, "symmetry": "T", "allowed_in": "Raman and infrared", "gruneisen_parameter": 2.48, "slope_cm-1_per_GPa": 5.6, "kinetic_energy_and_motion": "S 91%; stretches Pt–S"}, {"frequency_cm-1": 274, "symmetry": "A", "allowed_in": "Raman", "gruneisen_parameter": 0.97, "slope_cm-1_per_GPa": 2.4, "kinetic_energy_and_motion": "S 91%; stretches Sb–S"}, {"frequency_cm-1": 278, "symmetry": "T", "allowed_in": "Raman and infrared", "gruneisen_parameter": 1.01, "slope_cm-1_per_GPa": 2.6, "kinetic_energy_and_motion": "S 88%; stretches Sb–S"}], "bulk_modulus_GPa": 110}, "structure": {"cell": {"a": 6.244}, "sites": [["Pt", "4a", 0.2572, 0.2572, 0.2572], ["Sb", "4a", 0.6285, 0.6285, 0.6285], ["S", "4a", 0.8619, 0.8619, 0.8619]], "relaxed_in": "r²SCAN", "starting_structure": "a calculated one from the Materials Project"}, "ground_state": {"method": "r²SCAN", "program": "dft", "energy_above_hull_meV_per_atom": 29, "magnetic_order": "none"}, "notes_on_the_results": {"notes": ["If it's really a metal, free electrons largely hide the infrared lines.", "A separate calculation of its harmonic spectrum, by frozen waves, found no imaginary mode at its own wavevectors."]}, "run_times": {"this_property": ["r²SCAN relaxation in a fixed cell, 3 runs (12 atoms, 432 k-points): from 14 s (2 steps) to 26 s (4 steps) on 16 vCPUs (Intel Xeon), summing to 61 s.", "r²SCAN DFPT Γ-point phonons with their ground state, 3 runs (12 atoms, 432 k-points): 7.3 to 27 min each on 16 vCPUs, summing to 58 min.", "Together these used 16 vCPU-hours."]}}